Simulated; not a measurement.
{"material": "YRh on 4H-SiC(000-1)", "family": "contacts to silicon carbide", "design": {"semiconductor": "4H-SiC", "face": "(000-1)", "contact": "YRh"}, "name": "YRh on 4H-SiC(000-1)", "semiconductor": "4H-SiC", "semiconductor_face": "(000-1)", "contact": "YRh", "contact_structure": "relaxed from COD 2310893", "contact_space_group": "Pm-3m", "spin": "none, so any magnetic order is left out", "terminating_element": null, "segregated_element": null, "method": "Periodic cells of alternating semiconductor and contact, each with two interfaces and its own orientation of the contact, which takes the strain. The learned potential PET-MAD chose each cell's endings and arrangement. Our DFT code then relaxed all but the semiconductor's middle in r²SCAN (PAW, 480 eV). A barrier joins r²SCAN's Fermi level to the bulk's HSE06 band edges through the electrostatic potential in that middle, with spin–orbit coupling in the valence edge. It is the named face's, and the interface energy is the mean of that face's and the opposite one's. The interface energy is against the bulk semiconductor and the strained contact, whose strain energy is the learned potential's, at the chemical potentials given, which are in the middle of any range that is left free, and against the pure element for any added atoms. That with no reservoir has each cell at the potentials that favour it least, of those that the two crystals allow. A relaxation has settled once its forces are under 0.12 eV/Å and the next step promises under 0.03 eV, or once they are under 0.35 eV/Å and two steps have gained under 0.03 eV.", "check_against_measurements": {"summary": "This method failed its comparison with measurements on such contacts. Against 8 published barriers of cleanly laid or reacted contacts on bare 6H-SiC, it was 0.39 eV off (root mean square), and 0.18 eV too high on average. Seven more, on oxygen-covered 3C-SiC, were 0.71 eV too low. Over all 15, the difference between two contacts was 0.51 eV off, which is worse than the 0.41 eV of predicting none, and had the right sign in only 12 of 23 pairs that differ by 0.2 eV or more. Most compounds, and interface energies, are unchecked. The calculated gaps are 0.11 to 0.14 eV under the measured ones in Hara's thesis (Kyoto University). So these values are this method's, and aren't known to be a real contact's.", "properties": {}}, "notes": ["on this polar face the barrier is rough, as the potential's slope in the semiconductor's middle is followed in a straight line to the face", "every interface is clean and at 0 K; the search lets the outer 3 to 4 Å of each crystal mix, which for a reactive metal can take up most or all of the contact, as that may be only 11 Å thick", "the search is short and can miss the lowest arrangement, and the barriers have no image lowering or band bending", "the k-mesh is shifted to leave out the zone's centre, so states at a band's very edge aren't sampled; a negative barrier means that the Fermi level lies in the band, and its size is rough", "VASP supplied the band edges' small steps from the k-mesh to the true extrema, and the spin–orbit shift", "the search could add or remove outer atoms, so the element that meets the contact needn't be the one that usually ends this face"], "electron_barrier_eV": 1.94, "hole_barrier_eV": 1.19, "hse06_band_gap_eV": 3.14, "interface_energy_J_per_m2": 1.19, "interface_energy_with_no_reservoir_J_per_m2": 1.65, "values_are": "means over the cells", "cells_without_a_result": 0, "barrier_standard_error_eV": 0.16, "barrier_standard_error_is": "from the 0.27 eV by which such a contact's cells usually scatter", "chemical_potentials_against_the_elements_eV": {"Si": -0.36, "C": -0.36, "Y": -0.89, "Rh": -0.89}, "cells": [{"contact_face": "(111)", "contact_strains_percent": [-2.7, -2.7], "area_angstrom2": 57.4, "formula": "C56Rh19Si62Y16", "electron_barrier_eV": 1.76, "hole_barrier_eV": 1.38, "interface_energy_J_per_m2": 1.26, "rough_electron_barrier_at_the_opposite_face_eV": 1.08, "k_mesh": [4, 4, 1], "largest_force_eV_per_angstrom": 0.043, "relaxation_settled": true, "thickest_mixed_layer_angstrom": 0.0, "contact_atoms": 35, "contact_atoms_over_3.6_angstrom_from_the_semiconductors": 21, "structure_from_the_learned_potential": {"lattice_angstrom": [[6.152, 5.327, 0.0], [-7.689, 2.664, 0.0], [3.077, -0.024, 33.884]], "species": ["Y", "Y", "Y", "Rh", "Rh", "Rh", "Y", "Y", "Y", "Rh", "Rh", "Rh", "Rh", "Si", "Si", "Si", "Si", "Si", "Si", "Si", "C", "C", "C", "C", "C", "C", "C", "Si", "Si", "Si", "Si", "Si", "Si", "Si", "C", "C", "C", "C", "C", "C", "C", "Si", "Si", "Si", "Si", "Si", "Si", "Si", "C", "C", "C", "C", "C", "C", "C", "Si", "Si", "Si", "Si", "Si", "Si", "Si", "C", "C", "C", "C", "C", "C", "C", "Si", "Si", "Si", "Si", "Si", "Si", "Si", "C", "C", "C", "C", "C", "C", "C", "Si", "Si", "Si", "Si", "Si", "Si", "Si", "C", "C", "C", "C", "C", "C", "C", "Si", "Si", "Si", "Si", "Si", "Si", "Si", "C", "C", "C", "C", "C", "C", "C", "Si", "Si", "Si", "Si", "Si", "Si", "Si", "C", "C", "C", "C", "C", "C", "C", "Si", "Si", "Si", "Si", "Si", "Si", "Y", "Rh", "Rh", "Rh", "Y", "Y", "Y", "Rh", "Rh", "Rh", "Y", "Y", "Y", "Rh", "Rh", "Rh", "Y", "Y", "Y", "Rh", "Rh", "Rh"], "cartesian_positions_angstrom": [[-0.673, 6.193, -15.226], [-1.932, 1.669, -15.219], [2.608, 2.842, -15.214], [-4.614, 2.678, -14.759], [-0.008, 3.57, -14.54], [4.615, 4.455, -14.195], [-2.81, 3.938, -13.013], [1.084, 0.934, -13.009], [1.735, 5.811, -13.01], [-1.474, 6.308, -12.058], [3.122, 3.465, -12.059], [-1.639, 0.897, -12.054], [0.003, 3.555, -12.006], [-4.613, 2.668, -10.553], [-1.539, 2.666, -10.385], [1.541, 2.667, -10.384], [-0.0, 5.333, -10.386], [-3.077, 5.362, -10.334], [-1.562, 7.979, -10.334], [3.102, 5.315, -10.332], [1.548, 6.224, -9.829], [-3.086, 3.561, -9.83], [-6.152, 3.544, -9.828], [-0.001, 3.555, -9.72], [-1.534, 0.895, -9.711], [-1.537, 6.213, -9.712], [3.069, 3.556, -9.709], [1.54, 6.223, -7.898], [-3.08, 3.553, -7.898], [-6.148, 3.551, -7.898], [0.001, 3.554, -7.853], [-1.535, 6.216, -7.837], [-1.536, 0.894, -7.837], [3.073, 3.554, -7.835], [-4.615, 4.434, -7.267], [0.008, 7.109, -7.267], [-3.082, 1.783, -7.268], [-1.545, 4.435, -7.256], [0.01, 1.776, -7.255], [1.535, 4.452, -7.254], [4.614, 4.442, -7.242], [0.006, 1.776, -5.35], [1.537, 4.448, -5.35], [-4.614, 4.437, -5.356], [4.615, 4.441, -5.342], [-3.079, 1.781, -5.356], [-1.542, 4.437, -5.351], [0.004, 7.107, -5.356], [-6.149, 3.552, -4.726], [3.074, 3.551, -4.728], [-3.078, 3.552, -4.725], [-1.534, 6.216, -4.728], [-1.539, 0.892, -4.728], [0.0, 3.553, -4.728], [1.538, 6.22, -4.726], [-6.152, 3.552, -2.832], [3.076, 3.552, -2.832], [-3.076, 3.552, -2.832], [-1.538, 6.215, -2.832], [-1.538, 0.888, -2.832], [0.0, 3.552, -2.832], [1.538, 6.215, -2.832], [-4.614, 2.664, -2.209], [-3.076, 5.327, -2.209], [-1.538, 2.664, -2.209], [0.0, 5.327, -2.209], [0.0, 0.0, -2.209], [1.538, 2.664, -2.209], [3.076, 5.327, -2.209], [-4.614, 2.664, -0.315], [-3.076, 5.327, -0.315], [-1.538, 2.664, -0.315], [0.0, 5.327, -0.315], [0.0, 0.0, -0.315], [1.538, 2.664, -0.315], [3.076, 5.327, -0.315], [-6.152, 3.552, 0.315], [3.076, 3.552, 0.315], [-3.076, 3.552, 0.315], [-1.538, 6.215, 0.315], [-1.538, 0.888, 0.315], [0.0, 3.552, 0.315], [1.538, 6.215, 0.315], [-6.152, 3.552, 2.203], [3.076, 3.552, 2.203], [-3.076, 3.552, 2.203], [-1.538, 6.215, 2.203], [-1.538, 0.888, 2.203], [0.0, 3.552, 2.203], [1.538, 6.215, 2.203], [0.0, 1.776, 2.826], [1.538, 4.44, 2.826], [-4.614, 4.44, 2.826], [4.614, 4.44, 2.826], [-3.076, 1.776, 2.826], [-1.538, 4.44, 2.826], [0.0, 7.103, 2.826], [-0.008, 1.777, 4.728], [1.536, 4.433, 4.72], [-4.608, 4.439, 4.721], [4.609, 4.444, 4.721], [-3.071, 1.781, 4.728], [-1.535, 4.432, 4.729], [-0.0, 7.103, 4.702], [-6.151, 3.55, 5.328], [3.075, 3.55, 5.361], [-3.077, 3.559, 5.38], [-1.538, 6.217, 5.328], [-1.544, 0.882, 5.381], [0.008, 3.548, 5.382], [1.535, 6.214, 5.328], [1.522, 6.212, 7.196], [-6.146, 3.536, 7.197], [-1.532, 6.225, 7.198], [3.075, 3.549, 7.249], [-3.048, 3.55, 7.295], [-1.554, 0.91, 7.297], [-0.014, 3.524, 7.298], [-4.623, 2.65, 7.837], [-0.007, 5.338, 7.841], [-7.677, 2.66, 7.841], [-1.54, 2.661, 7.9], [-3.055, 5.372, 7.877], [3.022, 5.319, 7.877], [1.569, 2.618, 7.878], [-4.775, 2.469, 9.714], [-0.083, 5.563, 9.717], [-7.438, 2.613, 9.718], [2.733, 5.358, 9.751], [-2.877, 5.604, 9.752], [1.689, 2.351, 9.754], [-1.532, 2.658, 10.314], [-4.119, 4.197, 11.134], [4.571, 4.973, 11.133], [1.096, 4.134, 11.136], [-1.691, 5.47, 12.394], [0.976, 1.384, 12.395], [2.258, 6.45, 12.397], [-1.539, 2.658, 13.32], [3.075, 3.544, 13.356], [-0.0, 7.096, 13.902], [4.979, 5.308, 14.483], [0.602, 4.31, 14.48], [-4.036, 3.681, 14.482], [-2.011, 5.346, 15.484], [1.025, 1.719, 15.484], [2.52, 6.232, 15.486], [-1.535, 2.659, 16.439], [0.0, 7.094, 16.609], [3.077, 3.543, 16.537], [5.076, 5.36, 17.582], [0.5, 4.371, 17.586], [-4.044, 3.564, 17.584]]}, "structure_relaxed_in_r2scan": {"lattice_angstrom": [[6.152, 5.327, 0.0], [-7.689, 2.664, 0.0], [3.092, -0.066, 33.891]], "species": ["Y", "Y", "Y", "Rh", "Rh", "Rh", "Y", "Y", "Y", "Rh", "Rh", "Rh", "Rh", "Si", "Si", "Si", "Si", "Si", "Si", "Si", "C", "C", "C", "C", "C", "C", "C", "Si", "Si", "Si", "Si", "Si", "Si", "Si", "C", "C", "C", "C", "C", "C", "C", "Si", "Si", "Si", "Si", "Si", "Si", "Si", "C", "C", "C", "C", "C", "C", "C", "Si", "Si", "Si", "Si", "Si", "Si", "Si", "C", "C", "C", "C", "C", "C", "C", "Si", "Si", "Si", "Si", "Si", "Si", "Si", "C", "C", "C", "C", "C", "C", "C", "Si", "Si", "Si", "Si", "Si", "Si", "Si", "C", "C", "C", "C", "C", "C", "C", "Si", "Si", "Si", "Si", "Si", "Si", "Si", "C", "C", "C", "C", "C", "C", "C", "Si", "Si", "Si", "Si", "Si", "Si", "Si", "C", "C", "C", "C", "C", "C", "C", "Si", "Si", "Si", "Si", "Si", "Si", "Y", "Rh", "Rh", "Rh", "Y", "Y", "Y", "Rh", "Rh", "Rh", "Y", "Y", "Y", "Rh", "Rh", "Rh", "Y", "Y", "Y", "Rh", "Rh", "Rh"], "cartesian_positions_angstrom": [[-0.686, 6.207, -15.179], [-1.914, 1.688, -15.184], [2.555, 2.862, -15.173], [-4.622, 2.686, -14.785], [-0.039, 3.587, -14.516], [4.586, 4.454, -14.285], [-2.876, 3.889, -12.958], [1.172, 0.907, -12.93], [1.73, 5.876, -12.954], [-1.49, 6.314, -12.09], [3.139, 3.489, -12.085], [-1.624, 0.861, -12.078], [0.007, 3.545, -12.002], [-4.607, 2.664, -10.562], [-1.535, 2.657, -10.392], [1.55, 2.672, -10.385], [-0.009, 5.333, -10.394], [-3.079, 5.354, -10.344], [-1.553, 7.969, -10.341], [3.102, 5.313, -10.338], [1.545, 6.218, -9.82], [-3.079, 3.554, -9.815], [-6.147, 3.546, -9.818], [0.002, 3.553, -9.718], [-1.53, 0.889, -9.714], [-1.539, 6.206, -9.705], [3.074, 3.555, -9.7], [1.539, 6.217, -7.904], [-3.077, 3.552, -7.903], [-6.149, 3.55, -7.905], [0.0, 3.553, -7.859], [-1.534, 6.21, -7.837], [-1.536, 0.894, -7.842], [3.072, 3.55, -7.834], [-4.614, 4.431, -7.261], [0.008, 7.106, -7.263], [-3.081, 1.781, -7.264], [-1.542, 4.433, -7.247], [0.009, 1.775, -7.251], [1.535, 4.448, -7.248], [4.615, 4.441, -7.237], [0.005, 1.775, -5.353], [1.536, 4.444, -5.351], [-4.614, 4.434, -5.357], [4.614, 4.44, -5.343], [-3.08, 1.779, -5.358], [-1.54, 4.436, -5.351], [0.005, 7.105, -5.358], [-6.15, 3.55, -4.725], [3.074, 3.549, -4.726], [-3.077, 3.551, -4.724], [-1.535, 6.215, -4.726], [-1.539, 0.89, -4.726], [0.0, 3.551, -4.724], [1.539, 6.217, -4.724], [-6.152, 3.552, -2.832], [3.076, 3.552, -2.832], [-3.076, 3.552, -2.832], [-1.538, 6.215, -2.832], [-1.538, 0.888, -2.832], [0.0, 3.552, -2.832], [1.538, 6.215, -2.832], [-4.614, 2.664, -2.209], [-3.076, 5.327, -2.209], [-1.538, 2.664, -2.209], [0.0, 5.327, -2.209], [0.0, 0.0, -2.209], [1.538, 2.664, -2.209], [3.076, 5.327, -2.209], [-4.614, 2.664, -0.315], [-3.076, 5.327, -0.315], [-1.538, 2.664, -0.315], [0.0, 5.327, -0.315], [0.0, 0.0, -0.315], [1.538, 2.664, -0.315], [3.076, 5.327, -0.315], [-6.152, 3.552, 0.315], [3.076, 3.552, 0.315], [-3.076, 3.552, 0.315], [-1.538, 6.215, 0.315], [-1.538, 0.888, 0.315], [0.0, 3.552, 0.315], [1.538, 6.215, 0.315], [-6.152, 3.552, 2.203], [3.076, 3.552, 2.203], [-3.076, 3.552, 2.203], [-1.538, 6.215, 2.203], [-1.538, 0.888, 2.203], [0.0, 3.552, 2.203], [1.538, 6.215, 2.203], [0.0, 1.776, 2.826], [1.538, 4.44, 2.826], [-4.614, 4.44, 2.826], [4.614, 4.44, 2.826], [-3.076, 1.776, 2.826], [-1.538, 4.44, 2.826], [0.0, 7.103, 2.826], [-0.007, 1.778, 4.73], [1.538, 4.434, 4.724], [-4.607, 4.442, 4.724], [4.61, 4.445, 4.723], [-3.07, 1.783, 4.73], [-1.534, 4.433, 4.729], [0.002, 7.103, 4.704], [-6.15, 3.549, 5.325], [3.077, 3.552, 5.363], [-3.076, 3.561, 5.373], [-1.535, 6.217, 5.323], [-1.543, 0.883, 5.373], [0.009, 3.551, 5.374], [1.537, 6.216, 5.326], [1.527, 6.217, 7.197], [-6.146, 3.536, 7.195], [-1.529, 6.226, 7.191], [3.077, 3.55, 7.26], [-3.044, 3.55, 7.293], [-1.552, 0.912, 7.294], [-0.016, 3.526, 7.296], [-4.621, 2.656, 7.837], [-0.002, 5.344, 7.837], [-7.678, 2.654, 7.834], [-1.537, 2.662, 7.899], [-3.047, 5.372, 7.874], [3.026, 5.324, 7.878], [1.562, 2.616, 7.871], [-4.76, 2.532, 9.724], [-0.04, 5.561, 9.72], [-7.49, 2.576, 9.72], [2.779, 5.415, 9.748], [-2.829, 5.55, 9.74], [1.6, 2.342, 9.733], [-1.532, 2.656, 10.328], [-4.216, 4.323, 11.124], [4.548, 4.897, 11.154], [1.149, 4.135, 11.128], [-1.677, 5.429, 12.367], [0.923, 1.369, 12.358], [2.26, 6.474, 12.349], [-1.551, 2.646, 13.379], [3.066, 3.562, 13.396], [-0.01, 7.099, 13.871], [4.968, 5.307, 14.46], [0.585, 4.303, 14.468], [-4.047, 3.688, 14.452], [-2.028, 5.343, 15.535], [1.026, 1.719, 15.537], [2.514, 6.215, 15.517], [-1.543, 2.642, 16.458], [-0.015, 7.066, 16.59], [3.071, 3.542, 16.541], [5.091, 5.329, 17.572], [0.5, 4.38, 17.567], [-4.059, 3.533, 17.533]]}}, {"contact_face": "(111)", "contact_strains_percent": [-4.5, -4.5], "area_angstrom2": 73.7, "formula": "C72Rh23Si78Y24", "electron_barrier_eV": 2.1, "hole_barrier_eV": 1.04, "interface_energy_J_per_m2": 1.15, "rough_electron_barrier_at_the_opposite_face_eV": 1.13, "k_mesh": [4, 4, 1], "largest_force_eV_per_angstrom": 0.101, "relaxation_settled": true, "thickest_mixed_layer_angstrom": 0.7, "contact_atoms": 47, "contact_atoms_over_3.6_angstrom_from_the_semiconductors": 27, "structure_from_the_learned_potential": {"lattice_angstrom": [[9.227, 0.0, 0.0], [4.614, 7.991, 0.0], [-2.347, -2.67, 34.483]], "species": ["Y", "Y", "Y", "Y", "Rh", "Rh", "Rh", "Rh", "Y", "Y", "Y", "Y", "Si", "Si", "Rh", "Rh", "Rh", "Si", "Si", "Si", "Si", "Si", "Si", "Si", "Si", "Si", "C", "C", "C", "C", "C", "C", "C", "C", "C", "Si", "Si", "Si", "Si", "Si", "Si", "Si", "Si", "Si", "C", "C", "C", "C", "C", "C", "C", "C", "C", "Si", "Si", "Si", "Si", "Si", "Si", "Si", "Si", "Si", "C", "C", "C", "C", "C", "C", "C", "C", "C", "Si", "Si", "Si", "Si", "Si", "Si", "Si", "Si", "Si", "C", "C", "C", "C", "C", "C", "C", "C", "C", "Si", "Si", "Si", "Si", "Si", "Si", "Si", "Si", "Si", "C", "C", "C", "C", "C", "C", "C", "C", "C", "Si", "Si", "Si", "Si", "Si", "Si", "Si", "Si", "Si", "C", "C", "C", "C", "C", "C", "C", "C", "C", "Si", "Si", "Si", "Si", "Si", "Si", "Si", "Si", "Si", "C", "C", "C", "C", "C", "C", "C", "C", "C", "Si", "Si", "Si", "Si", "Si", "Si", "Si", "Si", "Si", "C", "C", "C", "C", "C", "C", "C", "C", "C", "Si", "Si", "Si", "Si", "Y", "Y", "Y", "Y", "Rh", "Rh", "Rh", "Rh", "Y", "Y", "Y", "Y", "Rh", "Rh", "Rh", "Rh", "Y", "Y", "Y", "Y", "Rh", "Rh", "Rh", "Rh", "Y", "Y", "Y", "Y", "Rh", "Rh", "Rh", "Rh"], "cartesian_positions_angstrom": [[4.354, 2.594, -15.793], [9.012, 2.66, -15.542], [6.795, 6.646, -15.328], [11.405, 6.7, -15.28], [6.582, 1.474, -14.817], [4.499, 5.195, -14.789], [9.224, 5.195, -14.658], [2.018, 1.257, -14.553], [2.371, 3.626, -13.313], [6.241, 3.78, -13.088], [4.47, 0.627, -13.036], [8.369, 0.9, -12.842], [8.273, 5.874, -12.698], [3.944, 5.991, -12.67], [6.183, 6.954, -12.311], [10.699, 6.335, -12.29], [9.113, 3.751, -12.015], [4.578, 2.665, -10.586], [10.787, 7.914, -10.464], [7.574, 7.911, -10.434], [7.692, 2.692, -10.415], [10.725, 2.645, -10.4], [6.152, 5.466, -10.386], [3.092, 5.35, -10.366], [4.75, 7.879, -10.359], [9.258, 5.406, -10.265], [4.598, 0.86, -9.943], [6.121, 3.59, -9.918], [7.73, 0.866, -9.923], [3.065, 3.541, -9.848], [9.224, 3.576, -9.737], [10.805, 6.223, -9.648], [1.55, 0.908, -9.701], [7.704, 6.22, -9.648], [4.603, 6.188, -9.628], [4.605, 0.88, -7.963], [6.136, 3.567, -7.942], [7.707, 0.88, -7.932], [3.073, 3.547, -7.909], [1.544, 0.894, -7.836], [10.78, 6.225, -7.8], [9.221, 3.562, -7.845], [7.691, 6.224, -7.802], [4.61, 6.212, -7.792], [6.152, 1.776, -7.354], [3.094, 1.778, -7.28], [9.218, 1.781, -7.268], [4.608, 4.42, -7.258], [10.771, 4.432, -7.245], [9.234, 7.124, -7.241], [7.672, 4.431, -7.254], [12.308, 7.127, -7.226], [6.151, 7.112, -7.213], [6.152, 1.776, -5.393], [7.682, 4.434, -5.351], [9.23, 7.116, -5.346], [9.222, 1.779, -5.356], [10.769, 4.435, -5.345], [12.305, 7.116, -5.337], [3.086, 1.779, -5.365], [4.613, 4.428, -5.354], [6.153, 7.108, -5.331], [7.685, 0.899, -4.729], [9.225, 3.552, -4.727], [10.766, 6.217, -4.725], [1.54, 0.897, -4.727], [3.077, 3.548, -4.724], [4.613, 6.211, -4.722], [4.621, 0.897, -4.733], [6.15, 3.542, -4.733], [7.693, 6.214, -4.723], [7.69, 0.888, -2.832], [9.227, 3.552, -2.832], [10.765, 6.215, -2.832], [1.538, 0.888, -2.832], [3.076, 3.552, -2.832], [4.614, 6.215, -2.832], [4.614, 0.888, -2.832], [6.152, 3.552, -2.832], [7.69, 6.215, -2.832], [0.0, 0.0, -2.209], [1.538, 2.664, -2.209], [3.076, 5.327, -2.209], [3.076, 0.0, -2.209], [4.614, 2.664, -2.209], [6.152, 5.327, -2.209], [6.152, 0.0, -2.209], [7.69, 2.664, -2.209], [9.227, 5.327, -2.209], [0.0, 0.0, -0.315], [1.538, 2.664, -0.315], [3.076, 5.327, -0.315], [3.076, 0.0, -0.315], [4.614, 2.664, -0.315], [6.152, 5.327, -0.315], [6.152, 0.0, -0.315], [7.69, 2.664, -0.315], [9.227, 5.327, -0.315], [7.69, 0.888, 0.315], [9.227, 3.552, 0.315], [10.765, 6.215, 0.315], [1.538, 0.888, 0.315], [3.076, 3.552, 0.315], [4.614, 6.215, 0.315], [4.614, 0.888, 0.315], [6.152, 3.552, 0.315], [7.69, 6.215, 0.315], [7.69, 0.888, 2.203], [9.227, 3.552, 2.203], [10.765, 6.215, 2.203], [1.538, 0.888, 2.203], [3.076, 3.552, 2.203], [4.614, 6.215, 2.203], [4.614, 0.888, 2.203], [6.152, 3.552, 2.203], [7.69, 6.215, 2.203], [6.152, 1.776, 2.826], [7.69, 4.44, 2.826], [9.227, 7.103, 2.826], [9.227, 1.776, 2.826], [10.765, 4.44, 2.826], [12.303, 7.103, 2.826], [3.076, 1.776, 2.826], [4.614, 4.44, 2.826], [6.152, 7.103, 2.826], [6.159, 1.775, 4.719], [7.691, 4.441, 4.73], [9.222, 7.096, 4.74], [9.228, 1.775, 4.731], [10.755, 4.441, 4.726], [12.295, 7.107, 4.732], [3.076, 1.769, 4.714], [4.616, 4.438, 4.709], [6.157, 7.099, 4.728], [7.684, 0.886, 5.355], [9.22, 3.56, 5.358], [10.758, 6.213, 5.391], [1.546, 0.88, 5.33], [3.079, 3.556, 5.314], [4.608, 6.208, 5.34], [4.623, 0.885, 5.345], [6.15, 3.553, 5.34], [7.689, 6.207, 5.402], [4.623, 6.228, 7.22], [3.042, 3.523, 7.184], [4.626, 0.884, 7.233], [6.178, 3.539, 7.231], [10.76, 6.236, 7.302], [1.552, 0.867, 7.24], [7.69, 0.916, 7.276], [7.669, 6.23, 7.333], [9.217, 3.514, 7.276], [1.54, 2.652, 7.773], [4.607, 2.671, 7.8], [9.244, 0.006, 7.831], [3.071, 5.314, 7.873], [6.113, 5.308, 7.876], [7.679, 2.672, 7.872], [3.09, 0.025, 7.902], [6.172, 0.005, 7.964], [9.237, 5.322, 7.977], [2.978, 4.716, 9.679], [4.454, 2.883, 9.677], [5.81, 5.184, 9.755], [9.329, 4.706, 9.845], [9.111, 7.539, 9.829], [12.911, 7.367, 9.89], [1.656, 2.067, 10.076], [7.203, 2.62, 10.309], [7.547, 5.416, 11.296], [10.932, 5.552, 11.404], [4.348, 1.601, 11.654], [8.944, 1.15, 11.906], [4.427, 4.285, 12.342], [6.672, 7.792, 12.575], [6.578, 0.032, 12.725], [9.137, 3.811, 12.767], [2.161, 2.568, 13.652], [9.0, 6.61, 13.689], [6.676, 2.669, 13.687], [4.333, 6.661, 13.846], [9.006, 1.264, 14.854], [11.329, 5.276, 14.717], [4.37, 1.38, 14.723], [6.7, 5.252, 14.729], [2.087, -0.066, 15.709], [4.395, 3.987, 15.746], [6.667, -0.032, 15.809], [9.004, 3.949, 15.816], [6.69, 2.651, 16.863], [9.019, 6.607, 16.761], [2.104, 2.692, 16.802], [4.342, 6.548, 16.863], [8.993, 1.328, 17.905], [11.294, 5.294, 17.869], [4.375, 1.345, 17.849], [6.721, 5.233, 17.866]]}, "structure_relaxed_in_r2scan": {"lattice_angstrom": [[9.227, 0.0, 0.0], [4.614, 7.991, 0.0], [-2.316, -2.716, 34.541]], "species": ["Y", "Y", "Y", "Y", "Rh", "Rh", "Rh", "Rh", "Y", "Y", "Y", "Y", "Si", "Si", "Rh", "Rh", "Rh", "Si", "Si", "Si", "Si", "Si", "Si", "Si", "Si", "Si", "C", "C", "C", "C", "C", "C", "C", "C", "C", "Si", "Si", "Si", "Si", "Si", "Si", "Si", "Si", "Si", "C", "C", "C", "C", "C", "C", "C", "C", "C", "Si", "Si", "Si", "Si", "Si", "Si", "Si", "Si", "Si", "C", "C", "C", "C", "C", "C", "C", "C", "C", "Si", "Si", "Si", "Si", "Si", "Si", "Si", "Si", "Si", "C", "C", "C", "C", "C", "C", "C", "C", "C", "Si", "Si", "Si", "Si", "Si", "Si", "Si", "Si", "Si", "C", "C", "C", "C", "C", "C", "C", "C", "C", "Si", "Si", "Si", "Si", "Si", "Si", "Si", "Si", "Si", "C", "C", "C", "C", "C", "C", "C", "C", "C", "Si", "Si", "Si", "Si", "Si", "Si", "Si", "Si", "Si", "C", "C", "C", "C", "C", "C", "C", "C", "C", "Si", "Si", "Si", "Si", "Si", "Si", "Si", "Si", "Si", "C", "C", "C", "C", "C", "C", "C", "C", "C", "Si", "Si", "Si", "Si", "Y", "Y", "Y", "Y", "Rh", "Rh", "Rh", "Rh", "Y", "Y", "Y", "Y", "Rh", "Rh", "Rh", "Rh", "Y", "Y", "Y", "Y", "Rh", "Rh", "Rh", "Rh", "Y", "Y", "Y", "Y", "Rh", "Rh", "Rh", "Rh"], "cartesian_positions_angstrom": [[4.371, 2.647, -15.822], [8.99, 2.714, -15.596], [6.779, 6.668, -15.345], [11.423, 6.727, -15.291], [6.59, 1.506, -14.833], [4.489, 5.237, -14.723], [9.212, 5.252, -14.686], [2.019, 1.281, -14.614], [2.322, 3.614, -13.349], [6.218, 3.801, -13.068], [4.474, 0.602, -13.103], [8.478, 0.93, -12.916], [8.261, 5.848, -12.686], [3.864, 6.012, -12.631], [6.168, 6.942, -12.335], [10.641, 6.404, -12.349], [9.124, 3.753, -11.988], [4.575, 2.654, -10.59], [10.78, 7.902, -10.47], [7.565, 7.901, -10.444], [7.69, 2.678, -10.417], [10.72, 2.652, -10.402], [6.165, 5.444, -10.387], [3.106, 5.336, -10.366], [4.738, 7.871, -10.378], [9.265, 5.408, -10.28], [4.587, 0.848, -9.937], [6.125, 3.575, -9.904], [7.728, 0.853, -9.912], [3.068, 3.536, -9.822], [9.216, 3.574, -9.72], [10.814, 6.204, -9.641], [1.539, 0.904, -9.708], [7.713, 6.213, -9.648], [4.613, 6.181, -9.627], [4.603, 0.87, -7.964], [6.14, 3.564, -7.943], [7.71, 0.874, -7.937], [3.077, 3.542, -7.904], [1.544, 0.894, -7.846], [10.786, 6.214, -7.796], [9.223, 3.562, -7.844], [7.698, 6.218, -7.806], [4.616, 6.206, -7.795], [6.153, 1.77, -7.349], [3.095, 1.773, -7.271], [9.22, 1.779, -7.261], [4.613, 4.417, -7.247], [10.774, 4.426, -7.233], [9.24, 7.116, -7.235], [7.674, 4.428, -7.244], [12.315, 7.121, -7.219], [6.157, 7.11, -7.21], [6.151, 1.773, -5.393], [7.681, 4.432, -5.349], [9.232, 7.114, -5.345], [9.222, 1.775, -5.357], [10.77, 4.431, -5.342], [12.307, 7.115, -5.336], [3.087, 1.775, -5.364], [4.616, 4.426, -5.352], [6.154, 7.106, -5.332], [7.685, 0.896, -4.728], [9.225, 3.55, -4.725], [10.768, 6.215, -4.722], [1.54, 0.895, -4.726], [3.078, 3.546, -4.722], [4.614, 6.209, -4.721], [4.62, 0.894, -4.73], [6.151, 3.54, -4.73], [7.694, 6.213, -4.722], [7.69, 0.888, -2.832], [9.227, 3.552, -2.832], [10.765, 6.215, -2.832], [1.538, 0.888, -2.832], [3.076, 3.552, -2.832], [4.614, 6.215, -2.832], [4.614, 0.888, -2.832], [6.152, 3.552, -2.832], [7.69, 6.215, -2.832], [0.0, 0.0, -2.209], [1.538, 2.664, -2.209], [3.076, 5.327, -2.209], [3.076, 0.0, -2.209], [4.614, 2.664, -2.209], [6.152, 5.327, -2.209], [6.152, 0.0, -2.209], [7.69, 2.664, -2.209], [9.227, 5.327, -2.209], [0.0, 0.0, -0.315], [1.538, 2.664, -0.315], [3.076, 5.327, -0.315], [3.076, 0.0, -0.315], [4.614, 2.664, -0.315], [6.152, 5.327, -0.315], [6.152, 0.0, -0.315], [7.69, 2.664, -0.315], [9.227, 5.327, -0.315], [7.69, 0.888, 0.315], [9.227, 3.552, 0.315], [10.765, 6.215, 0.315], [1.538, 0.888, 0.315], [3.076, 3.552, 0.315], [4.614, 6.215, 0.315], [4.614, 0.888, 0.315], [6.152, 3.552, 0.315], [7.69, 6.215, 0.315], [7.69, 0.888, 2.203], [9.227, 3.552, 2.203], [10.765, 6.215, 2.203], [1.538, 0.888, 2.203], [3.076, 3.552, 2.203], [4.614, 6.215, 2.203], [4.614, 0.888, 2.203], [6.152, 3.552, 2.203], [7.69, 6.215, 2.203], [6.152, 1.776, 2.826], [7.69, 4.44, 2.826], [9.227, 7.103, 2.826], [9.227, 1.776, 2.826], [10.765, 4.44, 2.826], [12.303, 7.103, 2.826], [3.076, 1.776, 2.826], [4.614, 4.44, 2.826], [6.152, 7.103, 2.826], [6.157, 1.777, 4.719], [7.688, 4.442, 4.73], [9.221, 7.098, 4.74], [9.226, 1.782, 4.73], [10.754, 4.441, 4.726], [12.292, 7.109, 4.73], [3.074, 1.773, 4.714], [4.616, 4.441, 4.711], [6.154, 7.105, 4.726], [7.684, 0.889, 5.349], [9.218, 3.566, 5.356], [10.756, 6.213, 5.385], [1.543, 0.887, 5.33], [3.079, 3.558, 5.311], [4.605, 6.215, 5.335], [4.62, 0.887, 5.344], [6.147, 3.554, 5.338], [7.683, 6.21, 5.396], [4.624, 6.244, 7.211], [3.043, 3.533, 7.176], [4.622, 0.889, 7.231], [6.176, 3.539, 7.229], [10.751, 6.233, 7.3], [1.546, 0.883, 7.227], [7.686, 0.925, 7.259], [7.653, 6.239, 7.326], [9.206, 3.523, 7.269], [1.537, 2.678, 7.781], [4.603, 2.671, 7.799], [9.244, 0.022, 7.831], [3.076, 5.322, 7.86], [6.099, 5.31, 7.872], [7.676, 2.672, 7.874], [3.074, 0.036, 7.902], [6.171, 0.009, 7.962], [9.214, 5.33, 7.97], [3.04, 4.739, 9.661], [4.455, 2.876, 9.673], [5.785, 5.185, 9.746], [9.232, 4.743, 9.817], [9.112, 7.565, 9.808], [12.83, 7.403, 9.83], [1.652, 2.0, 10.024], [7.198, 2.616, 10.306], [7.49, 5.42, 11.334], [10.86, 5.536, 11.3], [4.384, 1.584, 11.649], [8.937, 1.126, 11.911], [4.436, 4.286, 12.314], [6.687, 7.815, 12.592], [6.601, -0.01, 12.737], [9.178, 3.78, 12.736], [2.173, 2.548, 13.732], [9.012, 6.591, 13.696], [6.702, 2.652, 13.702], [4.39, 6.638, 13.891], [9.025, 1.239, 14.86], [11.355, 5.263, 14.719], [4.397, 1.375, 14.745], [6.726, 5.23, 14.718], [2.119, -0.069, 15.757], [4.42, 3.964, 15.767], [6.688, -0.038, 15.854], [9.04, 3.93, 15.808], [6.733, 2.672, 16.887], [9.033, 6.575, 16.781], [2.12, 2.689, 16.845], [4.378, 6.518, 16.89], [9.021, 1.3, 17.888], [11.32, 5.282, 17.894], [4.4, 1.342, 17.848], [6.742, 5.229, 17.936]]}}, {"contact_face": "(110)", "contact_strains_percent": [6.1, -6.4], "area_angstrom2": 65.5, "formula": "C64Rh23Si70Y24", "electron_barrier_eV": 1.96, "hole_barrier_eV": 1.17, "interface_energy_J_per_m2": 1.18, "rough_electron_barrier_at_the_opposite_face_eV": 1.4, "k_mesh": [4, 4, 1], "largest_force_eV_per_angstrom": 0.095, "relaxation_settled": true, "thickest_mixed_layer_angstrom": 0.0, "contact_atoms": 47, "contact_atoms_over_3.6_angstrom_from_the_semiconductors": 32, "structure_from_the_learned_potential": {"lattice_angstrom": [[-3.076, 5.327, 0.0], [-7.689, -7.991, 0.0], [-3.537, -1.965, 36.635]], "species": ["Y", "Rh", "Rh", "Rh", "Y", "Rh", "Y", "Y", "Y", "Rh", "Y", "Y", "Y", "Rh", "Rh", "Rh", "Si", "Si", "Si", "Si", "Si", "Si", "Si", "Si", "C", "C", "C", "C", "C", "C", "C", "C", "Si", "Si", "Si", "Si", "Si", "Si", "Si", "Si", "C", "C", "C", "C", "C", "C", "C", "C", "Si", "Si", "Si", "Si", "Si", "Si", "Si", "Si", "C", "C", "C", "C", "C", "C", "C", "C", "Si", "Si", "Si", "Si", "Si", "Si", "Si", "Si", "C", "C", "C", "C", "C", "C", "C", "C", "Si", "Si", "Si", "Si", "Si", "Si", "Si", "Si", "C", "C", "C", "C", "C", "C", "C", "C", "Si", "Si", "Si", "Si", "Si", "Si", "Si", "Si", "C", "C", "C", "C", "C", "C", "C", "C", "Si", "Si", "Si", "Si", "Si", "Si", "Si", "Si", "C", "C", "C", "C", "C", "C", "C", "C", "Si", "Si", "Si", "Si", "Si", "Si", "Si", "Si", "C", "C", "C", "C", "C", "C", "C", "C", "Si", "Si", "Si", "Si", "Si", "Si", "Y", "Y", "Rh", "Rh", "Rh", "Y", "Y", "Y", "Y", "Rh", "Y", "Y", "Rh", "Rh", "Rh", "Y", "Rh", "Y", "Rh", "Y", "Rh", "Y", "Rh", "Y", "Rh", "Y", "Rh", "Y", "Rh", "Y", "Rh"], "cartesian_positions_angstrom": [[-2.934, 0.944, -15.393], [-5.626, 0.136, -15.266], [-6.769, -3.123, -15.212], [-7.978, -6.331, -15.202], [-9.532, -3.615, -15.205], [-4.442, 3.495, -15.197], [-8.335, -0.396, -15.076], [-3.989, -2.473, -15.042], [-1.184, -0.014, -12.873], [-2.499, 2.736, -12.889], [-7.567, -4.679, -12.803], [-4.784, 1.248, -12.782], [-6.225, -1.684, -12.776], [-4.663, -4.467, -12.46], [-9.146, -1.963, -12.454], [-3.394, -1.753, -12.306], [-1.657, 2.601, -10.545], [-3.113, -0.094, -10.429], [-7.776, -2.664, -10.435], [-6.033, -5.369, -10.426], [-4.561, -2.679, -10.404], [-6.225, 0.07, -10.404], [-4.632, 2.8, -10.367], [-10.613, -2.628, -10.35], [-7.703, -4.5, -9.93], [-6.166, -1.773, -9.879], [-1.534, 0.834, -9.866], [-4.617, 0.94, -9.868], [-3.051, 3.582, -9.736], [-4.614, -4.409, -9.662], [-3.095, -1.773, -9.628], [-9.173, -1.744, -9.627], [-7.695, -4.457, -7.949], [-1.532, 0.87, -7.921], [-6.163, -1.769, -7.914], [-4.621, 0.906, -7.907], [-3.065, 3.558, -7.86], [-4.613, -4.428, -7.814], [-3.079, -1.77, -7.799], [-9.21, -1.769, -7.794], [-3.07, 1.765, -7.288], [-6.176, -3.544, -7.281], [-4.636, -0.872, -7.269], [-7.702, -6.212, -7.272], [-9.209, -3.564, -7.256], [-1.527, -0.881, -7.239], [-6.143, 1.777, -7.225], [-7.672, -0.88, -7.226], [-7.697, -6.209, -5.361], [-6.163, -3.547, -5.363], [-4.624, -0.88, -5.358], [-9.219, -3.561, -5.354], [-7.681, -0.886, -5.338], [-6.145, 1.777, -5.338], [-1.531, -0.88, -5.347], [-3.074, 1.77, -5.367], [-9.23, -1.777, -4.732], [-4.618, -4.433, -4.725], [-3.078, -1.768, -4.728], [-7.687, -4.441, -4.721], [-6.15, -1.777, -4.719], [-4.61, 0.889, -4.72], [-3.073, 3.546, -4.729], [-1.537, 0.893, -4.724], [-9.227, -1.776, -2.832], [-4.614, -4.44, -2.832], [-3.076, -1.776, -2.832], [-7.69, -4.44, -2.832], [-6.152, -1.776, -2.832], [-4.614, 0.888, -2.832], [-3.076, 3.552, -2.832], [-1.538, 0.888, -2.832], [-7.69, -2.664, -2.209], [-6.152, 0.0, -2.209], [-4.614, 2.664, -2.209], [-6.152, -5.327, -2.209], [-4.614, -2.664, -2.209], [-3.076, 0.0, -2.209], [-1.538, 2.664, -2.209], [0.0, 0.0, -2.209], [-7.69, -2.664, -0.315], [-6.152, 0.0, -0.315], [-4.614, 2.664, -0.315], [-6.152, -5.327, -0.315], [-4.614, -2.664, -0.315], [-3.076, 0.0, -0.315], [-1.538, 2.664, -0.315], [0.0, 0.0, -0.315], [-9.227, -1.776, 0.315], [-4.614, -4.44, 0.315], [-3.076, -1.776, 0.315], [-7.69, -4.44, 0.315], [-6.152, -1.776, 0.315], [-4.614, 0.888, 0.315], [-3.076, 3.552, 0.315], [-1.538, 0.888, 0.315], [-9.227, -1.776, 2.203], [-4.614, -4.44, 2.203], [-3.076, -1.776, 2.203], [-7.69, -4.44, 2.203], [-6.152, -1.776, 2.203], [-4.614, 0.888, 2.203], [-3.076, 3.552, 2.203], [-1.538, 0.888, 2.203], [-7.69, -6.215, 2.826], [-6.152, -3.552, 2.826], [-4.614, -0.888, 2.826], [-9.227, -3.552, 2.826], [-7.69, -0.888, 2.826], [-6.152, 1.776, 2.826], [-1.538, -0.888, 2.826], [-3.076, 1.776, 2.826], [-7.687, -6.214, 4.701], [-6.146, -3.555, 4.728], [-4.603, -0.883, 4.736], [-9.232, -3.556, 4.721], [-7.686, -0.879, 4.727], [-6.151, 1.777, 4.745], [-1.544, -0.901, 4.721], [-3.09, 1.774, 4.716], [-9.228, -1.773, 5.33], [-4.609, -4.434, 5.392], [-3.077, -1.779, 5.393], [-7.69, -4.445, 5.338], [-6.14, -1.772, 5.348], [-4.617, 0.888, 5.389], [-3.082, 3.542, 5.352], [-1.542, 0.887, 5.301], [-1.544, 0.89, 7.156], [-6.13, -1.771, 7.224], [-9.23, -1.737, 7.214], [-7.666, -4.47, 7.228], [-3.117, 3.513, 7.252], [-4.617, 0.923, 7.314], [-4.642, -4.45, 7.319], [-3.046, -1.799, 7.321], [-7.692, -2.668, 7.762], [-0.009, -0.002, 7.759], [-1.539, 2.649, 7.812], [-3.051, 0.014, 7.846], [-6.164, -5.337, 7.887], [-6.151, -0.015, 7.918], [-4.622, -2.652, 7.953], [-4.611, 2.663, 7.97], [-7.594, -2.599, 9.589], [-0.178, 0.031, 9.584], [-2.803, 0.172, 9.693], [-1.578, 2.471, 9.686], [-6.225, -0.245, 9.807], [-4.797, -2.566, 9.886], [-6.258, -5.349, 10.326], [-4.638, 2.628, 10.525], [-9.309, -3.519, 10.911], [-4.351, -0.523, 11.236], [-3.966, -4.125, 11.452], [-1.169, 0.764, 12.001], [-6.768, -2.058, 12.071], [-9.595, -3.545, 13.902], [-4.05, -2.194, 13.879], [-5.985, 0.246, 13.937], [-5.65, -5.329, 14.07], [-3.534, 1.308, 14.072], [-1.605, -1.163, 14.225], [-8.303, -6.09, 14.398], [-6.991, -2.743, 14.579], [-1.067, 0.256, 16.581], [-2.676, 2.923, 16.503], [-7.678, -4.413, 16.672], [-9.147, -1.741, 16.552], [-5.344, 2.31, 16.584], [-3.78, -0.372, 16.485], [-6.438, -1.0, 16.565], [-4.918, -3.749, 16.491], [-9.757, -3.408, 19.048], [-8.213, -6.077, 19.088], [-5.536, -5.397, 18.959], [-7.049, -2.782, 19.034], [-3.203, 1.282, 18.989], [-1.701, -1.364, 19.017], [-4.374, -2.055, 18.944], [-5.908, 0.676, 19.007]]}, "structure_relaxed_in_r2scan": {"lattice_angstrom": [[-3.076, 5.327, 0.0], [-7.689, -7.991, 0.0], [-3.58, -1.982, 36.623]], "species": ["Y", "Rh", "Rh", "Rh", "Y", "Rh", "Y", "Y", "Y", "Rh", "Y", "Y", "Y", "Rh", "Rh", "Rh", "Si", "Si", "Si", "Si", "Si", "Si", "Si", "Si", "C", "C", "C", "C", "C", "C", "C", "C", "Si", "Si", "Si", "Si", "Si", "Si", "Si", "Si", "C", "C", "C", "C", "C", "C", "C", "C", "Si", "Si", "Si", "Si", "Si", "Si", "Si", "Si", "C", "C", "C", "C", "C", "C", "C", "C", "Si", "Si", "Si", "Si", "Si", "Si", "Si", "Si", "C", "C", "C", "C", "C", "C", "C", "C", "Si", "Si", "Si", "Si", "Si", "Si", "Si", "Si", "C", "C", "C", "C", "C", "C", "C", "C", "Si", "Si", "Si", "Si", "Si", "Si", "Si", "Si", "C", "C", "C", "C", "C", "C", "C", "C", "Si", "Si", "Si", "Si", "Si", "Si", "Si", "Si", "C", "C", "C", "C", "C", "C", "C", "C", "Si", "Si", "Si", "Si", "Si", "Si", "Si", "Si", "C", "C", "C", "C", "C", "C", "C", "C", "Si", "Si", "Si", "Si", "Si", "Si", "Y", "Y", "Rh", "Rh", "Rh", "Y", "Y", "Y", "Y", "Rh", "Y", "Y", "Rh", "Rh", "Rh", "Y", "Rh", "Y", "Rh", "Y", "Rh", "Y", "Rh", "Y", "Rh", "Y", "Rh", "Y", "Rh", "Y", "Rh"], "cartesian_positions_angstrom": [[-2.922, 0.998, -15.426], [-5.577, 0.128, -15.269], [-6.741, -3.112, -15.201], [-7.975, -6.281, -15.199], [-9.516, -3.566, -15.188], [-4.406, 3.544, -15.238], [-8.316, -0.362, -15.034], [-3.927, -2.459, -15.004], [-1.176, 0.015, -12.879], [-2.526, 2.722, -12.926], [-7.579, -4.672, -12.769], [-4.744, 1.214, -12.764], [-6.209, -1.7, -12.768], [-4.648, -4.467, -12.462], [-9.141, -1.928, -12.5], [-3.336, -1.79, -12.271], [-1.672, 2.598, -10.544], [-3.116, -0.097, -10.434], [-7.778, -2.66, -10.442], [-6.039, -5.374, -10.431], [-4.572, -2.696, -10.398], [-6.236, 0.06, -10.414], [-4.646, 2.792, -10.377], [-10.619, -2.63, -10.368], [-7.712, -4.501, -9.932], [-6.172, -1.777, -9.872], [-1.539, 0.832, -9.862], [-4.628, 0.934, -9.869], [-3.074, 3.585, -9.741], [-4.627, -4.42, -9.649], [-3.107, -1.782, -9.627], [-9.186, -1.748, -9.626], [-7.701, -4.464, -7.955], [-1.538, 0.862, -7.924], [-6.168, -1.774, -7.92], [-4.627, 0.902, -7.917], [-3.077, 3.555, -7.867], [-4.621, -4.435, -7.812], [-3.086, -1.776, -7.799], [-9.217, -1.774, -7.8], [-3.076, 1.762, -7.285], [-6.182, -3.55, -7.274], [-4.641, -0.876, -7.265], [-7.708, -6.22, -7.267], [-9.217, -3.571, -7.254], [-1.537, -0.887, -7.233], [-6.15, 1.772, -7.221], [-7.679, -0.888, -7.221], [-7.701, -6.213, -5.362], [-6.169, -3.55, -5.363], [-4.628, -0.883, -5.358], [-9.222, -3.564, -5.357], [-7.683, -0.891, -5.34], [-6.148, 1.772, -5.34], [-1.536, -0.883, -5.347], [-3.077, 1.767, -5.369], [-9.232, -1.779, -4.731], [-4.621, -4.436, -4.724], [-3.081, -1.771, -4.726], [-7.69, -4.444, -4.72], [-6.151, -1.78, -4.718], [-4.611, 0.887, -4.72], [-3.075, 3.545, -4.728], [-1.54, 0.89, -4.722], [-9.227, -1.776, -2.832], [-4.614, -4.44, -2.832], [-3.076, -1.776, -2.832], [-7.69, -4.44, -2.832], [-6.152, -1.776, -2.832], [-4.614, 0.888, -2.832], [-3.076, 3.552, -2.832], [-1.538, 0.888, -2.832], [-7.69, -2.664, -2.209], [-6.152, 0.0, -2.209], [-4.614, 2.664, -2.209], [-6.152, -5.327, -2.209], [-4.614, -2.664, -2.209], [-3.076, 0.0, -2.209], [-1.538, 2.664, -2.209], [0.0, 0.0, -2.209], [-7.69, -2.664, -0.315], [-6.152, 0.0, -0.315], [-4.614, 2.664, -0.315], [-6.152, -5.327, -0.315], [-4.614, -2.664, -0.315], [-3.076, 0.0, -0.315], [-1.538, 2.664, -0.315], [0.0, 0.0, -0.315], [-9.227, -1.776, 0.315], [-4.614, -4.44, 0.315], [-3.076, -1.776, 0.315], [-7.69, -4.44, 0.315], [-6.152, -1.776, 0.315], [-4.614, 0.888, 0.315], [-3.076, 3.552, 0.315], [-1.538, 0.888, 0.315], [-9.227, -1.776, 2.203], [-4.614, -4.44, 2.203], [-3.076, -1.776, 2.203], [-7.69, -4.44, 2.203], [-6.152, -1.776, 2.203], [-4.614, 0.888, 2.203], [-3.076, 3.552, 2.203], [-1.538, 0.888, 2.203], [-7.69, -6.215, 2.826], [-6.152, -3.552, 2.826], [-4.614, -0.888, 2.826], [-9.227, -3.552, 2.826], [-7.69, -0.888, 2.826], [-6.152, 1.776, 2.826], [-1.538, -0.888, 2.826], [-3.076, 1.776, 2.826], [-7.683, -6.214, 4.704], [-6.144, -3.555, 4.727], [-4.601, -0.883, 4.736], [-9.229, -3.556, 4.723], [-7.687, -0.88, 4.728], [-6.151, 1.775, 4.744], [-1.543, -0.902, 4.721], [-3.087, 1.774, 4.717], [-9.227, -1.774, 5.336], [-4.608, -4.433, 5.388], [-3.075, -1.78, 5.39], [-7.688, -4.444, 5.339], [-6.139, -1.772, 5.342], [-4.613, 0.888, 5.385], [-3.079, 3.544, 5.349], [-1.537, 0.886, 5.301], [-1.534, 0.886, 7.152], [-6.125, -1.768, 7.217], [-9.224, -1.74, 7.222], [-7.659, -4.466, 7.23], [-3.111, 3.515, 7.248], [-4.611, 0.922, 7.31], [-4.636, -4.446, 7.315], [-3.045, -1.8, 7.319], [-7.681, -2.666, 7.768], [-0.002, -0.002, 7.774], [-1.531, 2.644, 7.806], [-3.037, 0.016, 7.844], [-6.157, -5.336, 7.896], [-6.146, -0.015, 7.91], [-4.62, -2.647, 7.953], [-4.603, 2.664, 7.972], [-7.546, -2.578, 9.589], [-0.17, -0.002, 9.603], [-2.817, 0.167, 9.687], [-1.616, 2.468, 9.666], [-6.242, -0.217, 9.788], [-4.808, -2.593, 9.887], [-6.255, -5.346, 10.324], [-4.654, 2.627, 10.547], [-9.259, -3.551, 10.897], [-4.355, -0.486, 11.22], [-3.953, -4.14, 11.487], [-1.222, 0.794, 11.962], [-6.73, -2.001, 12.049], [-9.605, -3.538, 13.857], [-4.011, -2.194, 13.889], [-5.993, 0.244, 13.951], [-5.671, -5.31, 14.046], [-3.563, 1.312, 14.097], [-1.587, -1.154, 14.198], [-8.346, -6.079, 14.381], [-7.004, -2.731, 14.552], [-1.048, 0.261, 16.562], [-2.679, 2.928, 16.522], [-7.701, -4.384, 16.651], [-9.155, -1.71, 16.543], [-5.343, 2.317, 16.602], [-3.764, -0.375, 16.51], [-6.436, -1.005, 16.536], [-4.916, -3.752, 16.478], [-9.755, -3.409, 19.083], [-8.209, -6.076, 19.08], [-5.553, -5.383, 18.934], [-7.057, -2.772, 18.994], [-3.198, 1.278, 19.002], [-1.695, -1.358, 19.014], [-4.386, -2.049, 18.935], [-5.914, 0.691, 18.969]]}}], "notes_on_the_results": {"notes": ["the search could add or remove atoms at the chemical potentials given, as if from a reservoir, and the interface energy includes what that gained; had the two crystals been their only source, with pure elements left over, the same cells would give 1.65 J/m², or less if those elements reacted in turn"]}, "run_times": ["structure search with the learned potential PET-MAD, 3 runs (153 to 197 atoms): 758 to 1,172 s each on 16 vCPUs (AMD EPYC).", "r²SCAN relaxation in our DFT code, 3 runs (153 to 197 atoms): 94 to 323 s each on 16 vCPUs (AMD EPYC, Intel Xeon).", "r²SCAN single point in our DFT code (153 atoms): 417 s on 16 vCPUs (AMD EPYC).", "r²SCAN single point in our DFT code, 2 runs (181 to 197 atoms): 189 to 296 s each on 16 vCPUs (AMD EPYC, Intel Xeon)."]}